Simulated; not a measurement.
{"formula": "RbMg(NH)(NH2)", "space_group": "Pnma", "property": "refractive index and optical absorption", "method": {"name": "r²SCAN+rVV10 by independent particles, moved to HSE06's gap, without excitons, local fields, phonons or spin–orbit coupling", "program": "dft", "known_error": "In our tests on 54 crystals with direct gaps over 1.2 eV, it missed the refractive index measured below the gap by 3% on average, while Abbe numbers were about a quarter too high, and absorption near the edge was often only half the measured."}, "notes": ["Local fields would lower the index and the absorption most for light polarised perpendicular to its chains.", "The onsets share the error of HSE06's gap. In our tests on 150 semiconductors to which it gave 1 to 4 eV, HSE06 missed the measured gap by 0.3 eV on average, and was up to about 1 eV too narrow in ionic ones.", "The remaining notes are on the crystal's structure and ground state.", "The gap in r²SCAN+rVV10 is typically 20 to 30% too narrow, by our tests."], "values": {"refractive_index_at_long_wavelengths": 1.72, "electronic_permittivity": 2.95, "refractive_index_at_589_nm": 1.76, "refractive_index_at_589_nm_by_polarisation": {"along a": 1.73, "along b": 1.75, "along c": 1.79}, "birefringence_at_long_wavelengths": 0.042, "birefringence_at_589_nm": 0.059, "abbe_number": 24, "onset_of_direct_absorption_at_1_per_μm_eV": 3.36, "onset_above_band_gap_eV": 0.18, "onset_of_direct_absorption_at_10_per_μm_eV": 5.33, "direct_absorption_at_589_nm_per_μm": 0, "efficiency_of_an_ideal_solar_cell_0.5_μm_thick_by_direct_absorption_percent": 2.0}, "structure": {"cell": {"a": 9.352, "b": 3.695, "c": 9.988}, "sites": [["Rb", "4c", 0.1799, 0.25, 0.1229], ["Mg", "4c", 0.4802, 0.25, 0.8938], ["N", "4c", 0.0586, 0.25, 0.8017], ["N", "4c", 0.1147, 0.25, 0.4388], ["H", "4c", 0.2225, 0.25, 0.4232], ["H", "8d", 0.1196, 0.0351, 0.8308]], "relaxed_in": "r²SCAN+rVV10", "starting_structure": "a calculated one from the Open Quantum Materials Database"}, "ground_state": {"method": "r²SCAN+rVV10", "program": "dft", "energy_above_hull_meV_per_atom": 0, "magnetic_order": "none"}, "notes_on_the_results": {"notes": ["Every transition is moved up by 0.83 eV, which makes the least direct gap 3.18 eV, as in HSE06. That is also its band gap.", "The transition across r²SCAN+rVV10's least direct gap, at Γ, is weak: its Kane energy 2|p|²/m is 0.72 eV, as a mean over polarisations (0.00 along a, 2.2 along b and 0.00 along c). That is summed over the 2 transitions within about 0.03 eV of the lowest. The first transition at that point whose mean Kane energy is 1 eV or more lies 0.42 eV higher.", "Some polarisation reaches 1 per μm at 3.22 eV, and at 4.22 eV all of them do, a spread of 1.00 eV. By axis, it is first reached at 4.22 eV along a, 3.22 eV along b and 3.59 eV along c.", "Up to 10 eV, the mean ε₂, smoothed by 0.1 eV, has peaks of 1.5 at 5.8 eV, 2.9 at 6.8 eV and 2.8 at 8.6 eV.", "Sunlight (AM1.5G) offers 1.1 mA/cm² above the band gap of 3.18 eV, of which a film 500 nm thick on a mirror, with no reflection at its front, absorbs 0.7. With only the radiative loss of a perfect absorber with that gap, a film's efficiency would be 2.0%."]}, "run_times": {"this_property": ["HSE06 single point with band energies (28 atoms, 32 k-points, bands at 1 k-point): 17 s on 16 vCPUs (Intel Xeon).", "r²SCAN+rVV10 single point with independent-particle optics (28 atoms, 60 k-points, 30-point k-mesh for the optics, 142 bands, k·p interpolation between the k-points): 2.8 min on 4 vCPUs (Intel Xeon).", "r²SCAN+rVV10 single point with independent-particle optics (28 atoms, 60 k-points, 1 k-point for the optics, 39 empty bands): 19 s on 16 vCPUs (Intel Xeon).", "Together these used 21 vCPU-minutes."]}}